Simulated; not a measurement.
{"formula": "LiCl", "space_group": "Fm-3m", "property": "sound speeds, the Debye temperature, and rough estimates of the thermal conductivity", "method": {"name": "Christoffel's equation for sound, starting from the crystal as relaxed in MS2", "program": "VASP 6.6.1", "run_in": "MS2", "by_quantity": ["Debye temperature, longitudinal speed of sound, transverse speed of sound: MS2, from the elastic constants"], "in_general": "The elastic constants, from strained cells in the ground state's own method, give the speeds and the Debye temperature. Cahill's model gives the conductivity of a glass, and Slack's formula a rough one for the crystal, with no scattering calculated and the anharmonicity guessed from Poisson's ratio. In our test on 51 measured crystals, with r²SCAN's elastic constants, Slack's was typically off by a factor of 2.6, either way. The ground state's own program gives the stresses. Our own scripts fit the elastic constants to them, and apply the published formulas."}, "values": {"longitudinal_sound_speed_of_a_polycrystal_in_km/s": 5.71, "shear_sound_speed_of_a_polycrystal_in_km/s": 3.37, "Debye_mean_of_the_sound_speeds_in_km/s": 3.73, "highest_sound_speed_in_any_direction_in_km/s": 5.93, "lowest_sound_speed_in_any_direction_in_km/s": 3.01, "acoustic_impedance_of_a_polycrystal_in_MRayl": 12.2, "Debye_temperature_from_the_elastic_constants_in_K": 436, "least_lattice_thermal_conductivity_at_300_K_by_Cahill's_model_in_W/(m_K)": 0.95, "lattice_thermal_conductivity_at_300_K_by_Slack's_formula_in_W/(m_K)": 15.1}, "structure": {"cell": {"a": 5.086}, "sites": [["Li", "4a", 0, 0, 0], ["Cl", "4b", 0.5, 0.5, 0.5]], "relaxed_in": "MS2", "starting_structure": "a measured one from the Crystallography Open Database"}, "notes_on_the_results": {"notes": ["Sound, from the elastic constants by VASP's MS2: in a polycrystal 5.71 km/s lengthwise and 3.37 in shear, from a bulk modulus of 37.4 GPa, a shear modulus of 24.4 GPa and a density of 2.14 g/cm³. Its acoustic impedance is 12.2 MRayl.", "The three waves' speeds in km/s are 5.43, 3.65 and 3.65 along a. Over all directions they range from 3.01 to 5.93.", "Debye temperature: 436 K, from a mean speed of 3.73 km/s, which is over the single crystal's directions and weights the slowest waves most.", "Cahill's model gives 0.95 W/(m K) at 300 K for the conductivity that its lattice would have as a glass, which is roughly the least that it could have.", "Slack's formula gives 15 W/(m K) at 300 K, for 2 atoms in the primitive cell and a Grüneisen parameter of 1.42, which is only guessed from Poisson's ratio, 0.23. No scattering of phonons was calculated."]}, "run_times": {"this_calculation": ["The learned potential PET-OMat, finite-difference Hessian to precondition DFT's relaxation, 2 runs (2 atoms): 1 s each on 4 vCPUs (AMD EPYC).", "VASP, MS2 relaxation in a fixed cell for the elastic constants, 2 runs (2 atoms, 8×8×8 k-mesh, 1 step): 30 s each on 4 vCPUs (AMD EPYC).", "Together these used 4.1 vCPU-minutes."]}}